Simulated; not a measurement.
{"step": "BH3* + Cl* → BH2* + HCl*", "face": "Rh(211)", "about": "Part of a network of reactions for the thermal atomic layer deposition of Rh on itself. The slab was cut from the crystal at rev-vdW-DF2's lattice (a = 3.811 Å), and is 8.4 Å thick, with its lowest 50% of atoms held. It has (111) terraces three atoms wide, between (100) steps. In rev-vdW-DF2's tests of this slab with Cl, CO and an adatom, a finer k-mesh than the energies' moved an energy of adsorption by up to 0.02 eV (1.3%), a wider cell (where the site was the same) by 0.006 eV (0.4%), and more held layers by 0.03 eV (1.7%), where the percentages are of those energies' mean size. The clean slab has no moment in rev-vdW-DF2, but r²SCAN+rVV10 has a magnetic state that is 2 meV an atom lower, which isn't used.", "method": "Plane-wave PAW DFT in our DFT code. rev-vdW-DF2 made the structures and vibrations, from starts that learned potentials proposed, and r²SCAN+rVV10, optB88-vdW and RPBE are single points on those structures. optB88-vdW is close kin to rev-vdW-DF2, so their agreement shows little, and RPBE has no dispersion, so it binds large fragments too weakly. A star marks what is adsorbed. Each fragment is alone in its cell on a clean face, where a film that grows is crowded and rough. Energies are electronic, with no zero-point energy unless they say so. The slab is Rh72, with its lowest 36 atoms held, in a cell of 1.07 nm² by 25 Å, with a dipole correction. Its k-mesh is 2×2 shifted for structures and 3×3 for energies, which are extrapolated from a Gaussian smearing of 0.2 eV. Each energy had a search for lower electronic states. rev-vdW-DF2's also tested for a magnet, and the other methods have spin only where it found one. Wavenumbers are with the slab held still, so by the reduced mass the stretch of a bond to one of its atoms is too low, by up to about half where that atom is much the lighter. Reactants and products are each at their lowest found, and apart, from runs that aren't among those timed here. Atoms count as bonded within 1.22 times the sum of their covalent radii plus 0.1 Å, and hollows of different stacking aren't told apart.", "search": "The learned potential PET-MAD began 36 scans and 80 guesses with the bonds half made, and refined the lowest. DFT tried 1 of the lowest paths, and a lower one may exist. Moves between sites and conformers are taken to be faster than the step. One calculator jumped between all these structures, which is the likely cause of any warning on its trajectory's energy.", "known_errors": ["Against 15 barriers of small molecules on Ru, Rh, Ir and NiAl, derived from measurements (three are those of functionals that match molecular beams, one of them RPBE), the mean absolute error was 0.41 eV (46% of the mean size) in rev-vdW-DF2, 0.50 (55%) in r²SCAN+rVV10, 0.35 (39%) in optB88-vdW and 0.16 (18%) in RPBE. On average rev-vdW-DF2 put the 7 from the gas 0.56 eV (77%) too low, the 5 splittings on the surface 0.29 eV (31%) too low and the 3 recombinations 0.28 eV (22%) too high. In rev-vdW-DF2, 29 differences between them of over 0.2 eV (0.87 on average) were 58% off, and 86% had the right sign. So rev-vdW-DF2 missed our pass mark (0.2 eV and 25%, with differences under 50% off and 85% right in sign). RPBE met it. Trends between faces are barely tested. No measured case had a halogen, a precursor or a large ligand, or was on Mo or a silicide.", "A random 162 steps were searched again on PET-MAD alone, about three times as hard and from another seed. In rev-vdW-DF2 its top was over 0.1 eV lower (about 14% of a typical barrier) in 24, and that much higher in 11. Only 10 of the lower ones were converged saddles that lead to the products, and those were at most 0.5 eV lower.", "As a test of the program alone, VASP made r²SCAN+rVV10 single points on the same structures for 1099 steps of smaller fragments without spin. Its barriers differed from our DFT code's by a mean 0.004 eV (0.6% of their mean size), and by at most 0.03."], "outcome": "On the lowest proposed path DFT found no saddle, and its products relaxed straight back to the reactants. The path may rise further, so the barrier is a lower bound for it. The top is no stationary point: DFT relaxed it with its reacting coordinates held where PET-MAD's path was highest, and with springs on any other bond within the adsorbate that was about to part.", "in_rev-vdW-DF2": {"apart": {"BH3*": "B to 3 Rh; H to 1 Rh (×3)", "Cl*": "Cl to 2 Rh", "BH2*": "B to 5 Rh; H to 2 Rh; H to 1 Rh"}, "along_the_path": {"before": {"eV_against_the_top_on_the_structures_mesh": -1.69, "parting_B1–H2_Å": 1.31, "forming_H2–Cl5_Å": 4.43, "bonded": "B to 3 Rh; H to 1 Rh (×3); Cl to 2 Rh"}, "top": {"eV_against_the_top_on_the_structures_mesh": 0.0, "parting_B1–H2_Å": 2.92, "forming_H2–Cl5_Å": 1.29, "bonded": "B to 3 Rh; H to 1 Rh (×2); Cl to 1 Rh"}}, "at_the_top": {"bonds_to_the_slab_Å": {"B1–Rh(s)": [2.04, 2.04, 2.07], "H3–Rh(s)": [1.83], "H4–Rh(s)": [1.85], "Cl5–Rh(s)": [2.5]}, "own_bonds_Å": {"B1–H3": 1.31, "B1–H4": 1.3, "H2–Cl5": 1.29}, "bader_charge_e": 0.04, "bader_charges_e": {"B1": 0.81, "H2": 0.27, "H3": -0.38, "H4": -0.4, "Cl5": -0.26}, "work_function_eV": {"clean": 5.15, "with_it": 4.95}, "d_band_centre_of_the_bonded_atoms_when_clean_eV": -1.66, "largest_move_of_a_slab_atom_Å": 0.16, "wavenumbers_cm-1": "449i 425i 29 63 147 370 406 456 491 566 645 1045 1833 1908 2516", "structure_Å": "B1 0.00 0.00 1.03; H2 2.58 -0.81 2.12; H3 -0.73 -1.08 1.17; H4 -0.36 1.02 1.77; Cl5 3.61 -1.50 2.52; Rh(s) -0.73 -0.95 -0.66; Rh(s) -0.40 1.75 0.07; Rh(s) 1.79 -0.07 0.06; Rh(s) 3.84 -1.80 0.05"}}, "notes": ["HCl* has no energy, as it relaxed to Cl* + H*."], "run_times": ["a search for a fragment's poses with the learned potential PET-MAD (76 atoms): 149 s on 16 vCPUs (Intel Xeon).", "a search for a step's saddles with the learned potential PET-MAD (77 atoms): 1,623 s on 16 vCPUs (Intel Xeon).", "rev-vdW-DF2 search for a saddle and its ends in our DFT code, with the learned potential PET-MAD choosing the steps (77 atoms): 2,010 s on 16 vCPUs (Intel Xeon).", "rev-vdW-DF2 relaxation of a slab in our DFT code (72 atoms): 34 s on 16 vCPUs (AMD EPYC).", "rev-vdW-DF2 single point on a slab in our DFT code, with a search for lower electronic states, 3 runs (72 to 77 atoms): 25 to 861 s each on 16 vCPUs (AMD EPYC, Intel Xeon).", "r²SCAN+rVV10 single point on a slab in our DFT code, with a search for lower electronic states, 2 runs (72 to 77 atoms): 122 to 165 s each on 16 vCPUs (AMD EPYC).", "optB88-vdW single point on a slab in our DFT code, with a search for lower electronic states, 2 runs (72 to 77 atoms): 38 to 140 s each on 16 vCPUs (AMD EPYC, Intel Xeon).", "RPBE single point on a slab in our DFT code, with a search for lower electronic states, 2 runs (72 to 77 atoms): 29 to 88 s each on 16 vCPUs (AMD EPYC).", "rev-vdW-DF2 force constants of an adsorbate by finite differences in our DFT code (77 atoms): 719 s on 16 vCPUs (Intel Xeon)."]}